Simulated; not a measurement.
{"formula": "Ba4YNb3O12", "space_group": "Im-3m", "property": "magnetic ground state among collinear orders", "method": {"name": "r²SCAN", "program": "dft", "known_error": "On oxides and halides that come out as metals without a U in our tests, it told rightly whether a magnet has a net moment or is an antiferromagnet in 25 of 44, and gave moments to 32 of 38 that have no magnetic order. Its competing phases and elements may have used any of our builds. Put on one zero, their energies agreed within 0.13 meV per atom in nine of ten, but about one magnetic run in fifty ended in another state."}, "notes": ["The moments are spins alone, and a site's is that within a sphere whose radius is about 0.4 of its atom's shortest bond.", "The polarisation is averaged over about 0.1 eV.", "Without a U, r²SCAN can turn an insulating oxide or halide with moments into a metal.", "r²SCAN can give a metal moments that are too large, or that the real one lacks, and can choose the wrong order."], "caution": "Some of these results are doubtful; see the notes after them.", "values": {"magnetic_order": "ferromagnetic", "kind_of_order_is_decided_in_this_method": false, "net_moment_μB_per_formula_unit": 1.72, "magnetisation_T": 0.069, "site_moments_μB": {"Nb": 0.26}, "spin_polarisation_at_fermi_level_percent": 59, "list_of_orders": [{"order": "parallel spins", "energy_meV_per_magnetic_atom": 0}, {"order": "spins opposed in 1/3 of the Nb–Nb pairs at 4.17 Å (0.2 μB on only 1/3 of the Nb)", "energy_meV_per_magnetic_atom": 11.3}, {"order": "no moments", "energy_meV_per_magnetic_atom": 18.5}]}, "structure": {"cell": {"a": 8.339}, "sites": [["Ba", "8c", 0.25, 0.25, 0.25], ["Y", "2a", 0, 0, 0], ["Nb", "6b", 0, 0.5, 0.5], ["O", "12d", 0.25, 0, 0.5], ["O", "12e", 0.2639, 0, 0]], "relaxed_in": "r²SCAN", "starting_structure": "a calculated one from the Alexandria database"}, "ground_state": {"method": "r²SCAN", "program": "dft", "energy_above_hull_meV_per_atom": 29}, "notes_on_the_results": {"notes": ["By their coarse meshes of k-points, the list's energies can be several meV off.", "The magnetic order is undecided, since the lowest states are too close to rank with confidence. One of them has no moments, and the values are for another. The pairs that O bridges at over 140° are Nb–O–Nb at 4.17 Å (180°).", "This is the lowest state found from 14 collinear starts. The list's distances and energies, per Nb, are from rougher runs with fewer k-points, on the structure relaxed from parallel spins. With the two compared states relaxed and with the full k-points, the best other state, which has no moments, lies 3.0 meV per Nb higher.", "The ground state's Fermi level lies about 0.8 eV above a gap of about 2.8 eV, with 2 electrons between them for every 20 atoms. It isn't a half-metal: the minority spin has a gap of 3.34 eV, but the Fermi level lies 0.18 eV above it."]}}